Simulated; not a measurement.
{"formula": "CaCuSn4", "space_group": "Cmcm", "property": "Bader charges", "method": {"name": "r²SCAN, with Bader's analysis of the density", "program": "our DFT code", "known_error": "In our tests on over 100 crystals, our DFT code's and VASP's mean charges of an element differed by 0.01 e in the median, and by about 0.3 e at most, in perchlorates, where our DFT code's match a calculation with all the electrons."}, "notes": ["Sites are numbered by element in the order of the structure's list, and are given only where an element's atoms differ by 0.05 e or more.", "A Bader charge is not an oxidation state: in a salt it's usually smaller, and in an alloy it also counts how the atoms share the space.", "Our own script averages the atoms' charges, and gives any maximum of the density on a bond between two like atoms of a non-metal or metalloid to those atoms.", "Electrons between the atoms, as in an electride, count as an atom's unless the density has a maximum there.", "The values leave out spin–orbit coupling.", "The remaining notes are on the crystal's structure and ground state.", "r²SCAN puts grey tin, the reference for Sn, about 0.1 eV per atom too far below white tin, the metal (against the real difference in Mehl et al., arXiv:2010.07168). So a metal's formation energy can be about 0.1 eV too high for each Sn atom, as our fit to measured intermetallics also finds, with a wide scatter. That changes its energy above the hull only where elemental Sn is a competing phase."], "structure": {"cell": {"a": 4.284, "b": 21.641, "c": 6.486}, "sites": [["Ca", "4c", 0, 0.4014, 0.25], ["Cu", "4c", 0, 0.6944, 0.25], ["Sn", "4a", 0, 0, 0], ["Sn", "4c", 0, 0.5727, 0.25], ["Sn", "8f", 0, 0.1973, 0.5034]], "relaxed_in": "r²SCAN", "starting_structure": "a calculated one from the Alexandria database"}, "values": {"mean_charges_e": {"Ca": 1.38, "Cu": -0.34, "Sn": -0.26}, "charges_of_unlike_sites_e": {"Sn1": -0.5, "Sn2": -0.28, "Sn3": -0.13}, "mean_basin_volumes_Å3": {"Ca": 15.4, "Cu": 16.2, "Sn": 29.7}}, "ground_state": {"method": "r²SCAN", "program": "our DFT code", "energy_above_hull_meV_per_atom": 86, "magnetic_order": "none"}, "run_times": {"this_property": ["Our DFT code, r²SCAN single point with Bader charges (12 atoms, 336 k-points): 14 s on 16 vCPUs (AMD EPYC)."]}}